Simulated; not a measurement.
{"formula": "AgZn3GaS5", "space_group": "P1", "property": "orbital make-up of the electronic states", "method": {"name": "r²SCAN, with Löwdin's projections of the states", "program": "our DFT code", "known_error": "In our tests on 61 crystals, our DFT code and VASP agreed within 0.05 eV on a centre and 1 point on a share nine times in ten, but another choice of orbitals often changes a share by 10 to 60% of itself, and typically moves a centre by 0.1 eV, or by 0.3 for an early metal's d and 0.7 for a metal's p."}, "notes": ["Our DFT code projects the states on free atoms' orbitals, made orthogonal by Löwdin's method, and our own script averages over energy, so counts and shares are approximate.", "A shell's centre is the mean energy of the middle 80% of its filled states, over all its element's atoms, and its marks are the means around their 10% and 90% points. Its count includes its share of the bonds, so a formally empty shell has one too.", "In our tests against measurement (in arXiv:1505.05245 and arXiv:2007.11150), r²SCAN put the d states of Zn and Cd 1.6 to 3.2 eV too high.", "Energies are from the valence-band top, and states are counted down to −12 eV, or −17 for Zn 3d, Ga 4s, Ga 4p and S 3p. A shell may have gaps between its marks, so its centre is a mean and needn't be a level. Weight in a distant band can pull a mark far out, and the centre too.", "The shares of the highest filled and the lowest empty state are means over any states that are degenerate with them. Those within 0.3 eV can differ, since a flatter band nearby can outweigh that state.", "The remaining notes are on the crystal's structure and ground state.", "r²SCAN puts Cu's and Ag's filled d levels too high, so such a compound's gap is typically 0.6 to 1.1 eV too narrow, and can close."], "caution": "Some of these results are doubtful; see the notes after them.", "values": {"filled_shells": {"Ag 4d": {"electrons_per_atom": 9.8, "centre_eV": -2.59, "lower_mark_eV": -3.9, "upper_mark_eV": -0.6}, "Zn 3d": {"electrons_per_atom": 10.0, "centre_eV": -6.4, "lower_mark_eV": -6.7, "upper_mark_eV": -5.5}, "Ga 4s": {"electrons_per_atom": 1.0, "centre_eV": -8.24, "lower_mark_eV": -13.7, "upper_mark_eV": -4.6}, "Ga 4p": {"electrons_per_atom": 1.7, "centre_eV": null, "lower_mark_eV": null, "upper_mark_eV": -2.0}, "S 3p": {"electrons_per_atom": 5.0, "centre_eV": -2.89, "lower_mark_eV": -5.9, "upper_mark_eV": -0.7}}, "shares_within_0.3_eV_of_the_valence_band_top_percent": {"S 3p": 71, "Ag 4d": 21, "Zn 3d": 3, "the rest": 3}, "shares_within_0.3_eV_of_the_conduction_band_bottom_percent": {"Ga 4s": 15, "S 3p": 10, "the rest": 75}, "shares_of_the_highest_filled_state_percent": {"S 3p": 75, "Ag 4d": 18, "Zn 3d": 4, "the rest": 3}, "shares_of_the_lowest_empty_state_percent": {"Ga 4s": 15, "S 3p": 3, "the rest": 82}}, "structure": {"cell": {"a": 6.339, "b": 6.667, "c": 10.193, "alpha": 70.96, "beta": 90.01, "gamma": 89.96}, "sites": [["Ag", "1a", 0, 0, 0], ["Ag", "1a", 0.4981, 0.1332, 0.4019], ["Zn", "1a", 0.0059, 0.7864, 0.4074], ["Zn", "1a", 0.0068, 0.4078, 0.1987], ["Zn", "1a", 0.4972, 0.3437, 0.9976], ["Zn", "1a", 0.509, 0.9243, 0.8077], ["Zn", "1a", 0.5125, 0.5243, 0.603], ["Zn", "1a", 1.0033, 0.5958, 0.8032], ["Ga", "1a", 0.0053, 0.1915, 0.6006], ["Ga", "1a", 0.5059, 0.7269, 0.203], ["S", "1a", 0.1008, 0.1284, 0.402], ["S", "1a", 0.1358, 0.5154, 0.6055], ["S", "1a", 0.1351, 0.3566, 1.0016], ["S", "1a", 0.1396, 0.9303, 0.7843], ["S", "1a", 0.1459, 0.7207, 0.2164], ["S", "1a", 0.6027, 0.9988, 0.0089], ["S", "1a", 0.6341, 0.6001, 0.7979], ["S", "1a", 0.637, 0.774, 0.4003], ["S", "1a", 0.638, 0.4183, 0.1881], ["S", "1a", 0.6458, 0.1927, 0.6182]], "relaxed_in": "r²SCAN", "starting_structure": "a calculated one from the Materials Project"}, "ground_state": {"method": "r²SCAN", "program": "our DFT code", "energy_above_hull_meV_per_atom": 13, "magnetic_order": "none"}, "notes_on_the_results": {"notes": ["Part of Ga 4p lies far down, among the s bands, which pull its lower mark down to −13.0 eV, and can pull its centre too, which comes out at −6.79 eV, so neither is given as a value.", "The rest of the states lies in shells that aren't named, such as most elements' outer s, or in no orbital, as between the atoms. At the conduction-band bottom it is so large that the named shells are a poor description. Most metals' empty p shells aren't projected on, so their neighbours' counts and shares take in part of that weight."]}, "run_times": {"this_property": ["Our DFT code, r²SCAN single point with density of states (20 atoms, 48 k-points, 486-point k-mesh for the density of states): 2.9 min on 16 vCPUs (AMD EPYC)."]}}